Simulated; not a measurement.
{"material": "amorphous Sb₁₅Ge₉S₄₄Te₃₂", "nominal_atomic_percent": {"Ge": 9.0, "S": 44.0, "Sb": 15.0, "Te": 32.0}, "how_its_cells_were_made": "A learned potential (a NEP) cooled 6 melts of about 100 atoms (starting temperature 1200 K) at 0.7 K/ps, under 0.3 GPa, and another, PET-MAD, annealed them. VASP, in r²SCAN+rVV10 without spin, then relaxed each glass's atoms and volume at 0 K. The melts were cooled under a load, which was chosen to bring six trial glasses near their measured densities. So fast a quench leaves more disorder than a real glass has, and the composition may really crystallise or unmix.", "cell": "Number 6 of 6. One cell's values scatter about the glass's.", "atoms_in_the_cell": {"Ge": 9, "S": 45, "Sb": 16, "Te": 33}, "structure": {"method": "A learned potential's quench, last relaxed in r²SCAN+rVV10 by our DFT code.", "cubic_cell_side_angstrom": 14.615, "positions_angstrom": {"Ge": [[13.81, 2.86, 10.8], [3.37, 0.5, 6.73], [1.46, 0.39, 10.01], [4.33, 1.05, 11.88], [9.02, 13.86, 11.38], [0.71, 5.69, 6.02], [2.23, 7.0, 3.07], [14.08, 2.64, 4.92], [12.55, 3.04, 13.89]], "S": [[2.44, 6.94, 5.32], [10.49, 8.46, 6.03], [14.37, 13.76, 10.66], [8.14, 2.88, 7.43], [5.93, 14.38, 12.66], [4.63, 13.31, 6.93], [10.17, 1.45, 4.86], [3.6, 13.23, 1.17], [10.32, 3.62, 10.0], [9.71, 13.75, 2.0], [7.97, 8.39, 10.98], [3.92, 8.25, 2.4], [11.27, 2.23, 0.9], [8.52, 4.02, 13.31], [2.73, 0.42, 4.6], [9.27, 10.81, 8.41], [13.65, 0.61, 5.64], [1.33, 2.27, 11.2], [2.21, 5.02, 2.05], [9.18, 0.32, 13.31], [0.57, 14.03, 13.86], [10.98, 13.04, 10.77], [14.31, 2.44, 2.73], [12.39, 1.72, 12.11], [13.34, 2.52, 8.68], [3.41, 14.14, 10.51], [11.67, 5.1, 13.8], [7.8, 11.97, 11.51], [5.02, 2.86, 10.75], [6.64, 12.11, 0.93], [1.34, 3.56, 5.69], [0.12, 3.26, 14.24], [0.42, 6.01, 8.17], [2.62, 10.73, 4.55], [13.06, 10.58, 9.2], [13.84, 10.21, 5.7], [0.49, 8.28, 2.52], [1.39, 11.97, 7.93], [11.03, 7.7, 9.33], [1.38, 0.76, 7.8], [13.58, 5.03, 11.06], [10.24, 11.4, 14.14], [4.72, 2.22, 7.14], [8.02, 0.65, 9.99], [3.42, 1.72, 13.81]], "Sb": [[12.69, 4.95, 8.67], [14.4, 4.67, 1.68], [8.94, 8.42, 8.02], [13.71, 12.87, 8.48], [0.65, 12.12, 5.01], [4.79, 13.14, 4.45], [5.3, 0.51, 0.34], [9.88, 4.37, 0.7], [10.98, 13.72, 14.44], [3.49, 3.46, 8.84], [9.83, 1.56, 8.59], [9.82, 10.7, 10.82], [11.95, 0.01, 3.85], [2.17, 10.13, 2.2], [9.03, 11.4, 1.7], [0.35, 9.73, 7.83]], "Te": [[6.63, 0.67, 3.86], [6.3, 9.07, 5.74], [7.34, 11.64, 4.99], [1.35, 7.17, 13.06], [5.0, 6.81, 10.99], [6.18, 4.38, 2.06], [13.28, 6.34, 4.58], [6.52, 10.19, 14.13], [1.26, 11.71, 13.66], [14.48, 8.66, 11.16], [6.24, 3.55, 14.02], [8.94, 7.91, 4.27], [9.71, 6.76, 11.14], [8.29, 4.74, 9.2], [3.64, 9.01, 13.47], [7.04, 7.92, 1.09], [1.51, 14.34, 1.47], [3.02, 5.21, 11.93], [11.15, 12.5, 5.57], [11.81, 7.93, 1.41], [5.25, 5.72, 8.33], [9.54, 7.81, 14.46], [3.51, 10.84, 11.36], [4.49, 2.39, 3.19], [4.11, 9.35, 7.5], [11.71, 10.21, 3.05], [8.23, 5.38, 5.32], [11.93, 4.06, 5.43], [5.58, 10.48, 9.56], [13.62, 10.13, 13.28], [5.55, 5.63, 5.26], [13.91, 11.96, 2.35], [8.86, 14.15, 5.84]]}}, "density": {"method": "The volume that VASP's r²SCAN+rVV10 gave after the learned potential's quench.", "known_error": "It was about 4% under the measured density in 32 chalcogenide glasses and films.", "g_per_cm3": 4.39}, "thermal_conductivity": {"method": "Calculated by the harmonic theory of Allen and Feldman, in r²SCAN+rVV10 without spin, by our plane-wave PAW DFT code. That relaxed the cell's atoms again at its volume, to 0.003 eV/Å, and found its force constants by perturbation theory, at 300 eV and Γ. They were interpolated to 4×4×4 wavevectors. The long-ranged forces of the Born charges are left out in this cell, where the filled and empty levels at that k-point, which may be a defect's, lie within 0.5 eV, and the levels there are smeared by 0.05 eV. A mode's diffusivity sums its couplings to the others by the heat flux, and we gave that sum's delta function a Gaussian's standard deviation of 0.41 meV, which is four spacings of the lower half of the modes. The modes have Bose–Einstein statistics, and the structure is frozen at every temperature. Anharmonicity, the long free paths of sound waves, any electrons' heat and a film's interfaces are left out.", "known_error": "It usually reads low, and it failed its check on changes. For about 35 chalcogenide glasses and films at room temperature, it gave a median of about 0.75 of the measured value, and 0.6 to 1.15 for eight in ten. Most bulk selenides read about 0.7, as did Ge₂Sb₂Te₅, the best-measured film, while one laboratory's films and two Te-rich glasses mostly read high. It followed the changes among bulk Ge–Ga–Se glasses, but among like tellurides it did worse than assuming none. Other temperatures are unchecked, and many such glasses soften or crystallise below 600 K.", "at_300_k_w_per_m_k": 0.144, "along_x_y_and_z_at_300_k_w_per_m_k": [0.128, 0.148, 0.156], "by_temperature_w_per_m_k": {"100 K": 0.13, "150 K": 0.138, "200 K": 0.141, "250 K": 0.143, "300 K": 0.144, "400 K": 0.145, "500 K": 0.146, "600 K": 0.146}}, "run_times": ["r²SCAN+rVV10 relaxation, perturbation theory and Allen–Feldman sums in our DFT code (103 atoms): 782 s on 16 vCPUs (AMD EPYC)."]}